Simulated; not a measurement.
{"formula": "Cu2CoBr4", "space_group": "I-42m", "property": "effective masses", "method": {"name": "r²SCAN+U+rVV10 without spin–orbit coupling or phonons, as the bare bands' conductivity masses, averaged over each edge's carriers at 300 K", "program": "The DFT code and BoltzTraP2 26.3.1"}, "notes": ["A carrier's mass is the harmonic mean over directions.", "The distance to the next band is the least at one k-point, among the states within 0.1 eV of the edge.", "The masses are averaged over magnetic domains.", "The moments are held in their order, which a real crystal may have lost at 300 K. Another order, even of nearly the same energy, can halve or double a heavy mass.", "These masses can depend strongly on the U, and with the same U two codes differed by a quarter in one of our tests. Real carriers in such a crystal may hop as small polarons, which are left out.", "The remaining notes are on the crystal's structure and ground state.", "r²SCAN binds monovalent Cu in halides too weakly against divalent Cu and the metal, by 0.3 to 0.5 eV for each Cu atom in our tests against measurement. So it makes the real CuCl, CuBr and CuI unstable, and halides with less Cu too stable.", "In our tests on five chlorides and bromides, the gap in r²SCAN with a U was up to 1.5 eV too narrow.", "r²SCAN+U+rVV10 can choose the wrong magnetic order, or give one to a crystal that really has none."], "caution": "Some of these results are doubtful; see the notes after them.", "values": {"electron_mass_mₑ": 9.0, "electron_masses_by_direction_mₑ": {"in the ab plane": 11, "along c": 6.3}, "electron_density_of_states_mass_mₑ": 7.1, "effective_density_of_conduction_states_at_300_K_per_cm3": 4.8e+20, "distance_to_the_next_conduction_band_of_its_spin_eV": 0.0, "hole_mass_mₑ": 4.8, "hole_masses_by_direction_mₑ": {"in the ab plane": 3.9, "along c": 8.2}, "hole_density_of_states_mass_mₑ": 8.1, "effective_density_of_valence_states_at_300_K_per_cm3": 5.8e+20, "distance_to_the_next_valence_band_of_its_spin_eV": 0.0}, "structure": {"cell": {"a": 5.599, "c": 10.886}, "sites": [["Cu", "4d", 0, 0.5, 0.25], ["Co", "2a", 0, 0, 0], ["Br", "8i", 0.257, 0.257, 0.1209]], "relaxed_in": "r²SCAN+U+rVV10 (U = 2.3 eV on Co)", "starting_structure": "a calculated one, made by putting other elements into a structure from the Materials Project or the Crystallography Open Database and relaxing it with the learned potential PET-OMat"}, "ground_state": {"method": "r²SCAN+U+rVV10", "program": "dft", "energy_above_hull_meV_per_atom": 34, "magnetic_order": "antiferromagnetic"}, "notes_on_the_results": {"notes": ["The gap of these bands, 1.46 eV, is well under HSE06's, 2.76, but HSE06 can overstate the gaps of such compounds, so either may be the nearer.", "The magnetic cell is twice as large as the crystal's primitive cell. That folds the bands, so the next band can be the same one, brought from another wavevector."], "on_the_method": {"known_error": "We have no test on magnets or on bands as narrow as its electrons' and holes', whose masses depend strongly on the functional and the U, and whose real carriers often hop as small polarons."}}, "run_times": {"this_property": ["r²SCAN+U+rVV10 single point with band energies, 6 runs (14 atoms, 128 k-points, spin-polarised): from 35 s (bands at 9 k-points) to 3.7 min (bands at 320 k-points) on 16 vCPUs, summing to 12 min.", "BoltzTraP2, band interpolation and Boltzmann transport (14 atoms, 22 bands, 577 irreducible k-points): 25 s on 4 vCPUs (AMD EPYC).", "Together these used 3.2 vCPU-hours."]}}